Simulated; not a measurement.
{"property": "XPS core-level shifts at a defect", "host": "silicon", "formula": "Si", "space_group": "Fd-3m", "defect": "Ga on a site of Si next to an interstitial Ni", "symbol": "Ga_Si–Ni_i(-1)", "charge": -1, "series": ["Core-level shifts of Ni in silicon", "Core-level shifts of Ga in silicon", "Core-level shifts of the host's atoms around a guest on a site of Si next to an interstitial Ni in silicon"], "method": "Every value is calculated by DFT, and not measured, in the plane-wave PAW program VASP 6.6.1. The cell has 216 sites, on a lattice from r²SCAN in our DFT code, with one mean-value k-point, a cutoff of 410 eV, a finer grid for the density than usual and the PAW files Ga_d_GW, Ni and Si_GW. The start is the lowest state of this charge in an earlier search of many sites, shapes and spins, in r²SCAN and HSE06. Its relaxation is in the meta-GGA r²SCAN, as a closed shell. That state's bonds, charges and core levels are used to choose at most three atoms, within 5.5 Å of the defect. On that structure, r²SCAN, the screened hybrid HSE06 and the GGA PBEsol give each one's binding energy as the difference of two total energies (ΔSCF), without and with a whole core hole. Its electron leaves the cell, the valence electrons relax, and the atoms and the other core electrons are held. The hole has no spin, and there is no spin–orbit coupling. Such an energy holds a constant of the PAW file, so only its shift is given, from a reference in the same supercell. Our own code aligns each cell with the perfect one by its far atoms' core levels, and takes out the potential of a charged defect's images, as Kumagai and Oba's point charges (Phys. Rev. B 89, 195205) in the crystal's calculated static permittivity. The warm-ups start from neutral atoms' density, which in a charged cell draws a harmless warning from VASP's mixer (BRMIX).", "definitions": "A positive shift is to a higher binding energy. It's that between two peaks of one sample, with one Fermi level, in the limit of few defects. A defect that moves the Fermi level also moves all the peaks together, which isn't counted. A charged defect's own potential is counted, with no screening by free carriers or by a nearby defect of the other sign. The initial-state part is from the Kohn–Sham core level in the ground state, and the screening part is the rest, which is negative where the electrons screen the hole better than at the reference. The final state is the one that an SCF with a closed shell reached, and there are no satellites, widths or intensities. Few atoms lie beside a dilute defect, so a shift doesn't show that its peak could be seen. A small v is a vacancy.", "lab_check": "This method missed its lab check, whose mark was a mean miss of 25%. On 36 shifts of a host's atom with one or two known bonds changed, r²SCAN's mean miss was 0.63 eV, or 56% of the measured shifts' mean size (59% in HSE06 and 52% in PBEsol). Of the 34 that were measured at 0.3 eV or more, it gave 33 the right sign and 1 almost no shift, but it gave the smaller shift of Si–H in silicon the wrong sign. All are lines of O, C, Si, Ge or As, so no metal's line was checked, and none was measured at a lone defect in a bulk crystal. They are of the same bond at a surface, at an interface or in a film, where its strain, screening and charge differ. Our shift was too large in 13 of the 14 where our defect was charged (mostly O–H), and too small in 15 of the 22 where it was neutral. On 6 shifts between two forms of a guest, mostly in heavily doped or implanted samples, r²SCAN's mean miss was 2.55 eV (89%), with every sign right. Most of that miss is from two shifts in SiO₂ between forms of opposite charge, which it made about 2.5 times too large.", "known_error": "In our tests in r²SCAN, a cell about twice as large moved 35 shifts at 16 charged defects by a mean 0.02 eV (1.5% of their mean size) and at most 0.08, and 12 shifts at 6 neutral ones by a mean 0.04 eV (6%) and at most 0.15, at a deep defect in silicon. A cutoff of 600 eV with harder PAW files for the light elements moved 20 shifts by a mean 0.01 eV (0.7%). Like atoms' core levels in the perfect cells differ by up to 0.04 eV, and mostly by under 0.01, so a shift of under 0.1 eV means little. Searching 61 defects again, with three times the random moves, found a lower state at 7 of their 183 stable charges (4%).", "notes": ["With one k-point, atoms that should be alike beside a deep defect in silicon can differ in their places and shifts, and the most shifted of them is the one given. ", "In our tests on a few gas molecules, the frozen core of this PAW file for Si made Si 2p shifts about 10% larger than all-electron ΔSCF's in PySCF with bonds to F or Cl, and about 20% with bonds to O."], "lines": [{"line": "Ni 2p", "atom": "Ni1", "which": "the defect's own Ni", "neighbours_in_r²SCAN": "6 Si at 2.30 to 2.38 Å", "against": "the line of Ni_i(0) in the same crystal", "shift_eV": {"r²SCAN": -0.4, "HSE06": -0.43, "PBEsol": -0.38}, "agreement_between_methods": "The three methods agree on the sign. They span 0.05 eV, or 12% of their mean size.", "parts_in_r²SCAN_eV": {"initial_state": -0.34, "screening": -0.06}, "alignment_and_images_included_in_r²SCAN_eV": -0.22, "reference_sites_in_r²SCAN": [{"neighbours": "6 Si at 2.29 to 2.35 Å"}]}, {"line": "Ga 2p", "atom": "Ga2", "which": "the defect's own Ga", "neighbours_in_r²SCAN": "4 Si at 2.39 Å and 1 Ni at 3.06 Å", "against": "the line of Ga_Si(-1) in the same crystal", "shift_eV": {"r²SCAN": 0.07, "HSE06": 0.07, "PBEsol": 0.06}, "agreement_between_methods": "The three methods agree that it's within 0.1 eV of zero. They span 0.01 eV.", "parts_in_r²SCAN_eV": {"initial_state": 0.08, "screening": -0.01}, "alignment_and_images_included_in_r²SCAN_eV": 0.04, "reference_sites_in_r²SCAN": [{"neighbours": "4 Si at 2.38 Å"}]}, {"line": "Si 2p", "atom": "Si9", "which": "the Si whose bonds the defect changes most, or one of several such, which is on or near a site of its own, 2.4 Å from the nearest part of the defect", "neighbours_in_r²SCAN": "3 Si at 2.34 Å and 1 Ga at 2.39 Å", "against": "the line of Si in the perfect crystal", "shift_eV": {"r²SCAN": -0.72, "HSE06": -0.74, "PBEsol": -0.66}, "agreement_between_methods": "The three methods agree on the sign. They span 0.08 eV, or 11% of their mean size.", "parts_in_r²SCAN_eV": {"initial_state": -0.66, "screening": -0.06}, "alignment_and_images_included_in_r²SCAN_eV": -0.18, "reference_sites_in_r²SCAN": [{"neighbours": "4 Si at 2.36 Å"}]}], "structure_in_r²SCAN": {"shape": "One Ni lies between the sites, with 6 Si at 2.30 to 2.38 Å. One Ga lies on a 4-fold site of Si, with 4 Si at 2.39 Å and 1 Ni at 3.06 Å. Those two atoms are 3.06 Å apart.", "largest_force_eV_per_Å": 0.02, "triplet_above_the_closed_shell_at_this_structure_and_k_point_eV": 0.95, "nearest_and_most_shifted_atoms": {"columns": "atom, x, y and z (Å from the defect's middle), and initial-state shift (eV; Ga 2p, Ni 2p and Si 2p) from its own site in the perfect crystal, or for one of the defect's own atoms from its reference", "rows": ["Ni1 -0.885 0.883 0.885 -0.34", "Ga2 0.885 -0.883 -0.885 +0.08", "Si3 -1.837 -0.986 1.837 -0.29", "Si4 0.986 1.839 1.835 -0.28", "Si5 -1.835 1.839 -0.985 -0.28", "Si6 -0.459 0.457 3.181 -0.20", "Si7 -3.181 0.456 0.459 -0.20", "Si8 -0.457 3.182 0.458 -0.21", "Si9 -0.474 0.472 -2.308 -0.66", "Si10 2.309 0.471 0.474 -0.66", "Si11 -0.472 -2.309 0.472 -0.65", "Si12 2.266 -2.266 -2.264 -0.61", "Si13 0.897 1.821 -3.645 -0.33", "Si14 3.646 1.821 -0.896 -0.33", "Si15 -1.821 -3.646 -0.897 -0.33", "Si16 0.898 -3.645 1.821 -0.33", "Si17 -1.822 -0.895 -3.648 -0.33", "Si18 3.649 -0.895 1.822 -0.33"]}, "references": {"Ga_Si(-1)": "One Ga lies on a 4-fold site of Si, with 4 Si at 2.38 Å.", "Ni_i(0)": "One Ni lies between the sites, with 6 Si at 2.29 to 2.35 Å."}, "primitive_cell_Å": ["0.0000 2.7221 -2.7221", "-2.7221 -2.7221 0.0000", "0.0000 2.7221 2.7221"], "supercell_matrix": [[-3, -6, -3], [-3, 0, 3], [-3, 0, -3]], "nearest_image_Å": 16.3}, "run_times": ["r²SCAN relaxation in VASP, with core levels and a triplet's single point, 3 runs (216 to 217 atoms): 1,523 to 3,861 s each on 16 vCPUs (AMD EPYC).", "r²SCAN relaxation of the perfect cell in VASP, with core levels (216 atoms): 643 s on 16 vCPUs (AMD EPYC).", "r²SCAN single point in VASP, and its Bader charges in critic2 (216 atoms): 1,472 s on 16 vCPUs (AMD EPYC).", "r²SCAN single points without a core hole and with each, in VASP, from a semilocal warm-up, 4 runs (216 to 217 atoms): 589 to 4,316 s each on 16 vCPUs (AMD EPYC, Intel Xeon).", "HSE06 single point without a core hole, in VASP, from a semilocal warm-up, 4 runs (216 to 217 atoms): 1,165 to 3,802 s each on 16 vCPUs (AMD EPYC, Intel Xeon).", "HSE06 single point with a core hole, in VASP, from a semilocal warm-up, 6 runs (216 to 217 atoms): 1,392 to 5,294 s each on 16 vCPUs (AMD EPYC, Intel Xeon).", "PBEsol single points without a core hole and with each, in VASP, from a semilocal warm-up, 4 runs (216 to 217 atoms): 281 to 1,892 s each on 16 vCPUs (AMD EPYC, Intel Xeon).", "PBEsol single point without a core hole, in VASP, from a semilocal warm-up (216 atoms): 143 s on 16 vCPUs (Intel Xeon)."]}